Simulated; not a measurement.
{"formula": "CuCoIrO6", "space_group": "P31c", "property": "effective masses", "method": {"name": "r²SCAN+U without spin–orbit coupling or phonons, as the bare bands' conductivity masses, averaged over each edge's carriers at 300 K", "program": "The DFT code and BoltzTraP2 26.3.1"}, "notes": ["A carrier's mass is the harmonic mean over directions.", "The distance to the next band is the least at one k-point, among the states within 0.1 eV of the edge.", "The moments are held in their order, which a real crystal may have lost at 300 K. Another order, even of nearly the same energy, can halve or double a heavy mass.", "These masses can depend strongly on the U, and with the same U two codes differed by a quarter in one of our tests. Real carriers in such a crystal may hop as small polarons, which are left out.", "Coordinates of k are in the reciprocal axes of the conventional cell.", "The remaining notes are on the crystal's structure and ground state.", "r²SCAN binds monovalent Cu in oxides too weakly against divalent Cu and the metal, by about 0.1 eV for each Cu atom in our test against measurement. So it makes Cu₂O unstable against CuO and Cu, though the real one is stable.", "The ground state's two gaps alone don't show whether spin–orbit coupling has inverted the bands.", "With spin–orbit coupling a gap in r²SCAN+U is usually too narrow, unless the bands are inverted, so it needn't be nearer the real one than the gap without.", "The magnetic orders were compared without spin–orbit coupling, which is strong on Ir, and can change which is lowest.", "r²SCAN+U can choose the wrong magnetic order, or give one to a crystal that really has none."], "caution": "Some of these results are doubtful; see the notes after them.", "values": {"electron_mass_mₑ": 3.8, "electron_masses_by_direction_mₑ": {"in the ab plane": 2.9, "along c": 9.2}, "electron_density_of_states_mass_mₑ": 9.9, "effective_density_of_conduction_states_at_300_K_per_cm3": 7.8e+20, "conduction_bottom_at": "L", "distance_to_the_next_conduction_band_of_its_spin_eV": 0.13, "hole_mass_mₑ": 6.1, "hole_masses_by_direction_mₑ": {"in the ab plane": 6.8, "along c": 4.9}, "hole_density_of_states_mass_mₑ": 15, "effective_density_of_valence_states_at_300_K_per_cm3": 1.5e+21, "valence_top_at": "near k = (0.36, 0.14, 0.2)", "distance_to_the_next_valence_band_of_its_spin_eV": 0.06}, "structure": {"cell": {"a": 4.893, "c": 8.507}, "sites": [["Cu", "2a", 0, 0, 0], ["Co", "2b", "1/3", "2/3", 0.2351], ["Ir", "2b", "1/3", "2/3", 0.7406], ["O", "6c", 0.0047, 0.3589, 0.1117], ["O", "6c", 0.0056, 0.6553, 0.3562]], "relaxed_in": "r²SCAN+U (U = 2.3 eV on Co)", "starting_structure": "a calculated one from the Alexandria database"}, "ground_state": {"method": "r²SCAN+U", "program": "dft", "energy_above_hull_meV_per_atom": 104, "magnetic_order": "antiferromagnetic"}, "notes_on_the_results": {"notes": ["Spin–orbit coupling, which is left out, takes much of r²SCAN+U's gap, so the real masses may be far from these, and even several times lighter.", "The valence band comes within 0.02 eV of its top at a point near k = (0.36, 0.15, 0.19) too.", "The gap of these bands, 0.25 eV, is well under HSE06's, 1.26, but HSE06 can overstate the gaps of such compounds, so either may be the nearer.", "The real crystal may be a metal, without these band edges.", "The remaining notes are on the crystal's structure and ground state.", "The crystal's relaxation began in space group P-31c with 18 atoms in the primitive cell, and didn't keep that symmetry.", "One compound that might be among its lowest competing phases, Cu₅Co₁₉O₃₂ (structure by analogy, space group R3m, with 56 atoms in its primitive cell), went uncalculated, so the energy above the hull may be too low.", "Against the structure on which the magnetic orders were first compared, the lowest one's relaxation shifts atoms by up to 0.11 Å.", "The crystal has moments on Cu and Ir, which have no U, and in our tests on such compounds so narrow a gap in r²SCAN+U was typically a seventh of HSE06's."], "on_the_method": {"known_error": "We have no test on magnets or on bands as narrow as its electrons' and holes', whose masses depend strongly on the functional and the U, and whose real carriers often hop as small polarons."}}, "run_times": {"this_property": ["r²SCAN+U single point with band energies, 6 runs (18 atoms, 243 k-points, spin-polarised): from 29 s (bands at 156 k-points) to 1.7 min (bands at 320 k-points) on 16 vCPUs, summing to 6.0 min.", "BoltzTraP2, band interpolation and Boltzmann transport (18 atoms, 14 bands, 470 irreducible k-points): 12 s on 4 vCPUs (Intel Xeon).", "Together these used 96 vCPU-minutes."]}}